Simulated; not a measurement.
{"formula": "BaAg3Te3", "space_group": "P6_3/m", "property": "orbital make-up of the electronic states", "method": {"name": "r²SCAN+rVV10, with Löwdin's projections of the states", "program": "our DFT code", "known_error": "In our tests on 61 crystals, our DFT code and VASP agreed within 0.05 eV on a centre and 1 point on a share nine times in ten, but another choice of orbitals often changes a share by 10 to 60% of itself, and typically moves a centre by 0.1 eV, or by 0.3 for an early metal's d and 0.7 for a metal's p."}, "notes": ["Our DFT code projects the states on free atoms' orbitals, made orthogonal by Löwdin's method, and our own script averages over energy, so counts and shares are approximate.", "A shell's centre is the mean energy of the middle 80% of its filled states, over all its element's atoms, and its marks are the means around their 10% and 90% points. Its count includes its share of the bonds, so a formally empty shell has one too.", "Energies are from the Fermi level, and states are counted down to −12 eV, or −17 for Ba 5p, Te 5s and Te 5p. A shell may have gaps between its marks, so its centre is a mean and needn't be a level. Weight in a distant band can pull a mark far out, and the centre too.", "Densities of states are of both spins, and are converged to about 5%, except beside narrow peaks and in dips. Those at the Fermi level are averaged over about 0.1 eV, so beside a steep edge they take in its tail.", "The rest of the states lies in shells that aren't named, such as most elements' outer s, or in no orbital, as between the atoms. Most metals' empty p shells aren't projected on, so their neighbours' counts and shares take in part of that weight.", "The empty d shell of Ba is projected on for the shares, and not for the counts.", "The d shell of Ba is wide enough to take in part of the neighbours' states, so its weight at the Fermi level can be too high.", "These states are calculated without spin–orbit coupling, which would split Ba 5p and Te 5p."], "structure": {"cell": {"a": 10.642, "c": 4.638}, "sites": [["Ag", "6h", 0.4301, 0.0428, 0.25], ["Ba", "2c", "1/3", "2/3", 0.25], ["Te", "6h", 0.3812, 0.2791, 0.25]], "relaxed_in": "r²SCAN+rVV10", "starting_structure": "a calculated one from the Alexandria database"}, "values": {"filled_shells": {"Ag 4d": {"electrons_per_atom": 9.9, "centre_eV": -4.31, "lower_mark_eV": -5.0, "upper_mark_eV": -2.9}, "Ba 5p": {"electrons_per_atom": 6.0, "centre_eV": -13.3, "lower_mark_eV": -13.4, "upper_mark_eV": -12.7}, "Te 5s": {"electrons_per_atom": 1.9, "centre_eV": -10.87, "lower_mark_eV": -11.2, "upper_mark_eV": -7.5}, "Te 5p": {"electrons_per_atom": 4.8, "centre_eV": -2.15, "lower_mark_eV": -4.9, "upper_mark_eV": -0.4}}, "states_at_the_fermi_level_per_eV_per_atom": 0.6, "mean_states_per_eV_per_atom_in_ranges_from_the_fermi_level": {"−1.5 to 0 eV": 0.8, "−0.3 to 0 eV": 0.75, "0 to 0.3 eV": 0.41, "0 to 1.5 eV": 0.095}, "shares_at_the_fermi_level_percent": {"Te 5p": 75, "Ag 4d": 16, "Ba 5d": 5, "Te 5s": 1, "the rest": 4}, "states_at_the_fermi_level_per_eV_per_atom_of_its_element": {"Ag 4d": 0.22, "Ba 5d": 0.2, "Te 5s": 0.009, "Te 5p": 1.05}}, "ground_state": {"method": "r²SCAN+rVV10", "program": "our DFT code", "energy_above_hull_meV_per_atom": 103, "magnetic_order": "none"}, "notes_on_the_results": {"notes": ["Within 1.5 eV of the Fermi level the density of states, per eV and atom and averaged over about 0.1 eV, is highest (1.39) at −1.35 eV. It stays above half of that from −1.73 to −1.12 eV, which reaches beyond those 1.5 eV. Within 1.5 eV of the Fermi level it is lowest (0.000) at +1.35 eV."]}, "run_times": {"this_property": ["Our DFT code, r²SCAN+rVV10 single point with density of states, 2 runs (14 atoms, 128 k-points, 686-point k-mesh for the density of states): 24 to 54 s each on 16 vCPUs.", "Of these, the runs added for the analysis of the shells (methods run: r²SCAN+rVV10) used 14 vCPU-minutes.", "Of these, the runs added for the analysis of the Fermi level (methods run: r²SCAN+rVV10) used 6.4 vCPU-minutes.", "A calculation may also rest on runs that weren't added for it."]}}